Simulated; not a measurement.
{"formula": "Li2SrNpCl8", "space_group": "P2/m", "property": "magnetic ground state among collinear orders", "method": {"name": "r²SCAN+rVV10", "program": "dft", "known_error": "On compounds of Ce, Yb and the actinides in our tests, it told rightly whether a magnet has a net moment or is an antiferromagnet in 29 of 41, and gave moments to 30 of 43 that have no magnetic order."}, "notes": ["The moments are spins alone, and a site's is that within a sphere whose radius is about 0.4 of its atom's shortest bond.", "A label such as Cl2 counts that element's sites, in the structure's order.", "The values with spin–orbit coupling rest on a further run, with no atom moved and the spins started along c. All the others leave it out. A small change in an actinide's spin doesn't show that the coupling matters little.", "A partly filled 5f shell has several states in r²SCAN, and a calculation can end in one that is up to 0.1 eV per atom above the lowest, with another gap and another ranking of the magnetic orders.", "The moments on neptunium are the spins alone, without the orbital moment, which opposes the spin and is usually as large or larger. The real moments on neptunium, and their order, may be quite different, or they may vanish.", "r²SCAN puts the filled 5f levels of neptunium too high and the empty ones too low, so the real gap may be much wider than r²SCAN's, as it was by 1.5 to 2 eV in our tests of three dioxides.", "With spin–orbit coupling a gap in r²SCAN+rVV10 is usually too narrow, so it needn't be nearer the real one than the gap without."], "caution": "Some of these results are doubtful; see the notes after them.", "structure": {"cell": {"a": 6.049, "b": 8.504, "c": 6.15, "beta": 92.91}, "sites": [["Li", "2i", 0, 0.2005, 0], ["Sr", "1g", 0.5, 0, 0.5], ["Np", "1h", 0.5, 0.5, 0.5], ["Cl", "2m", 0.2143, 0, 0.843], ["Cl", "2n", 0.2417, 0.5, 0.8163], ["Cl", "4o", 0.2573, 0.2717, 0.319]], "relaxed_in": "r²SCAN+rVV10", "starting_structure": "a calculated one from the Alexandria database"}, "values": {"magnetic_order": "ferromagnetic", "kind_of_order_is_decided_in_this_method": false, "net_moment_μB_per_formula_unit": 3.0, "magnetisation_T": 0.11, "site_moments_μB": {"Np": 2.84, "Cl2": -0.03}, "with_spin_orbit": {"sizes_of_spin_moments_μB": {"Np": 2.7}, "net_spin_moment_μB_per_formula_unit": 2.88}, "without_it_on_the_same_k_points": {"sizes_of_spin_moments_μB": {"Np": 2.84}, "net_spin_moment_μB_per_formula_unit": 3.0}}, "ground_state": {"method": "r²SCAN+rVV10", "program": "dft", "energy_above_hull_meV_per_atom": 60}, "notes_on_the_results": {"notes": ["By their coarse meshes of k-points, the list's energies can be several meV off.", "The magnetic order is undecided, since the lowest states are too close to rank with confidence. One of them has opposed spins and no net moment, and the values are for another.", "No state is clearly lower than this one, of those found from ten collinear starts. The list's distances and energies, per Np, are from rougher runs with fewer k-points, on the structure relaxed from parallel spins. With the full k-points, and relaxed only where that promised a gain, the best other state lies 0.2 meV per Np lower. That is so slight that parallel spins are shown by convention. In the rougher runs, an opposed order at −0.4 meV per Np has a gap in r²SCAN+rVV10 that is 0.06 eV wider than parallel spins'. The list leaves out further states, from +191 up."]}}